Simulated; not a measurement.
{"formula": "BaHo2ZnO5", "space_group": "Pnma", "property": "relaxed structure and ground state", "method": {"name": "B3LYP", "program": "our DFT code", "in_general": "The crystal is relaxed with density functional theory in our DFT code, a plane-wave PAW code, using B3LYP, a hybrid functional that was fitted to molecules, with a fifth of exact exchange, with spin. DFT starts from a learned potential's guess (PET-MAD or PET-OMat) where that lies near the starting structure, and from the starting structure too where the guess goes far. A few collinear magnetic orders are tried wherever a moment survives, and the relaxation keeps the starting symmetry unless such an order lowers it. All this is at 0 K, for perfectly ordered crystals, without zero-point energy, spin–orbit coupling, a Hubbard U or long-range dispersion forces. Here r²SCAN relaxes each crystal first and searches its magnetic orders. B3LYP then relaxes it again on a coarser k-mesh, and its energy is corrected to the usual mesh by the change that r²SCAN shows between the two. In HSE06, where we tested it, that leaves an error of about 2 meV per atom in an insulator, and up to 20 in a metal. Where both functionals give a crystal no moments and a gap of over 0.15 eV, and r²SCAN shows that the coarser mesh displaces its structure, that is corrected in the same way.", "caveats": ["Holding 4f in the core can leave false steps in formation energy against La and Lu, which keep it in the valence. We haven't measured them in B3LYP. A frozen 4f shell overstates the lanthanides' contraction. In our r²SCAN tests against measured cells, insulators' volumes were typically 2% too large with Pr or Nd and 1 to 2% too small with Dy to Tm, against 0.5% too large with Y, La or Lu.", "Our PAW files hold the 4f electrons of Ho in the core, as those of a trivalent ion, so its 4f moments and levels are left out unless a method treats that shell by name."]}, "notes": ["Ho is calculated as trivalent, with its 4f electrons held in the core, so their moment and levels are left out. Its PAW file is pslibrary's, regenerated by Quantum ESPRESSO 7.5's atomic code with an added f projector that was set by agreement with VASP.", "Holding 4f in the core can leave false steps in formation energy against La and Lu, which keep it in the valence. We haven't measured them in B3LYP. A frozen 4f shell overstates the lanthanides' contraction. In our r²SCAN tests against measured cells, insulators' volumes were typically 2% too large with Pr or Nd and 1 to 2% too small with Dy to Tm, against 0.5% too large with Y, La or Lu."], "values": {"volume_Å3_per_atom": 14.09, "density_g_per_cm3": 8.02, "formation_energy_eV_per_atom": -3.149, "band_gap_eV": 5.08, "least_direct_gap_eV": 5.08, "magnetic_order_without_4f_moments": "none"}, "structure": {"cell": {"a": 12.394, "b": 5.736, "c": 7.135}, "sites": [["Ba", "4c", 0.1021, 0.25, 0.0777], ["Ho", "4c", 0.2082, 0.25, 0.618], ["Ho", "4c", 0.4259, 0.25, 0.8985], ["Zn", "4c", 0.351, 0.25, 0.3085], ["O", "4c", 0.3999, 0.25, 0.5741], ["O", "8d", 0.067, 0.5018, 0.6611], ["O", "8d", 0.2249, 0.0008, 0.357]], "relaxed_in": "B3LYP", "starting_structure": "a measured one from the Crystallography Open Database", "before_relaxation": {"space_group": "Pnma", "cell": {"a": 12.348, "b": 5.714, "c": 7.074}, "sites": [["Ba", "4c", 0.0997, 0.25, 0.0765], ["Ho", "4c", 0.208, 0.25, 0.6201], ["Ho", "4c", 0.4256, 0.25, 0.8995], ["Zn", "4c", 0.3504, 0.25, 0.3099], ["O", "4c", 0.4029, 0.25, 0.577], ["O", "8d", 0.0719, 0.503, 0.6618], ["O", "8d", 0.2218, 0.004, 0.3447]]}}, "measured": ["Measured at an unlisted temperature: a = 12.348 Å, b = 5.714 Å and c = 7.074 Å (Nakamura et al., Journal of the Ceramic Society of Japan 126, 292, 2018; COD 1549363). The relaxed volume is 1.6% larger. In the measured cell, the relaxed fractional coordinates put every atom within 0.10 Å of its measured place."], "notes_on_the_results": {"notes": ["Relaxed BaHo₂ZnO₅: space group Pnma, 36 atoms in the primitive cell, 14.09 Å³ per atom, 8.02 g/cm³", "Neighbours: Ba has 11 O at 2.73 to 3.33 Å and 1 Zn at 3.22 Å. Ho1 and Ho2 have 7 O at 2.29 to 2.40 Å and 1 Zn at 2.83 to 3.07 Å. Zn has 5 O (1 at 1.99, 2 at 2.04 and 2 at 2.15 Å) and 2 Ho at 2.83 and 3.07 Å [ZnO₅ square pyramid]. O1 has 1 Zn at 1.99 Å, 2 Ho at 2.34 and 2.40 Å and 3 Ba (1 at 2.73 and 2 at 2.87 Å). O2 and O3 have 1 Zn at 2.04 to 2.15 Å, 3 Ho at 2.29 to 2.38 Å and 2 Ba at 2.89 to 3.33 Å. The shortest Ho–Ho distance is 3.36 Å, Ba–Ho 3.53 Å and Ba–Ba 3.98 Å.", "Formation energy: −3.149 eV per atom, from bcc Ba (space group Im-3m), hcp Ho (space group P6_3/mmc, with weak antiferromagnetic 5d moments in B3LYP), hcp Zn (space group P6_3/mmc) and O₂ molecules.", "Magnetism: no moments. Ho's 4f moment is left out, since its 4f electrons are held in the core.", "r²SCAN had relaxed the crystal to 13.61 Å³ per atom.", "Band gap (B3LYP): 5.08 eV, direct, at Γ. On this structure r²SCAN's gap is 3.63 eV, and direct."]}, "run_times": {"this_calculation": ["The learned potential PET-OMat, first guess at the structure, which DFT may not use (36 atoms): 9 s on 4 vCPUs (AMD EPYC).", "Our DFT code, r²SCAN single point, 3 runs (36 atoms): from 11 s (24 k-points, spin-polarised) to 12 s (80 k-points) on 16 vCPUs (AMD EPYC), summing to 35 s.", "Our DFT code, r²SCAN single point (36 atoms, 8 k-points): 13 s on 4 vCPUs (AMD EPYC).", "Our DFT code, r²SCAN relaxation (36 atoms, 24 k-points, 5 steps): 10 s on 16 vCPUs (AMD EPYC).", "Our DFT code, B3LYP relaxation (36 atoms, 8 k-points, 8 steps): 8.6 min on 16 vCPUs (AMD EPYC).", "Our DFT code, r²SCAN single point with band energies, 3 runs (36 atoms, 16 k-points): from 12 s (bands at 15 k-points) to 24 s (bands at 58 k-points) on 16 vCPUs, summing to 50 s.", "Our DFT code, r²SCAN single point with band energies (36 atoms, 16 k-points, bands at 6 k-points): 26 s on 4 vCPUs (AMD EPYC).", "Our DFT code, B3LYP single point with band energies (36 atoms, 18 k-points, bands at 3 k-points): 8.8 min on 16 vCPUs (Intel Xeon).", "Together these used 5.1 vCPU-hours."]}}